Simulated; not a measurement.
{"material": "amorphous SiO₂/largely crystalline HfO₂ with an oxide layer of 75% Dy and 25% Tl", "family": "dipole layers between amorphous silica and largely crystalline hafnia", "design": {"dopant": "Tl", "codopant": "Dy", "share": 75}, "added_cations_1e14_per_cm2": {"Dy": 5.44, "Tl": 1.81}, "method": "Learned potentials made this structure. NEP89 quenched the two films, and PET-MAD relaxed them, and then, with every mass set to 25 u, melted the middle of the stack at 5000 K, held it at 3200 K for 4.5 ps, cooled it to 1400 K in 9 ps and then to 100 K, and relaxed it. r²SCAN in our DFT code at 500 eV (PAW, Γ point, dipole correction) then relaxed it for up to 12 steps, towards 0.12 eV/Å. Atoms tagged 0 stayed where the potentials put them, and those tagged 2 moved as one body. The undoped stacks' and crystalline oxides' values were calculated beforehand in our DFT code, with the same PAW files. A threshold shift is the vacuum step of a blank, which is the same stack with a layer of HfO₂, less this stack's. The learned potential is poor for open 4f shells, so it melted Y in place of Dy, and only the DFT relaxation tells the two apart. There Dy is trivalent, with its 4f electrons held in the core, so their levels are left out of the gap.", "check_against_measurements": "This method missed its check: for six elements, differences between mean shifts were 0.32 V off, where 0.25 was allowed and predicting no change gives 0.44. That supports a large change's direction, and not its size. The other quantities are unchecked. Measured with Dy alone, in other stacks: about −0.25 V from a 1 nm cap, of which an unknown share reached the interface (Van Elshocht et al., Journal of Vacuum Science and Technology B 27, 209, 2009). No measured shift was compared for Tl.", "limits": "There is no silicon channel, gate metal or fixed charge, and the layer was put at the interface by hand. The potentials have no explicit long-range electrostatics. PET-MAD's energies favour large dipoles more than r²SCAN's do, so it probably exaggerates differences between layers. The slab's free faces can set its gap. The melt's height is fixed by an assumed volume for each oxide, which the added thickness mostly repeats.", "note": "This is one small glass. Its step scatters from glass to glass by 0.6 to 1.2 V, depending on the layer, so only the mean of many is a prediction. A state's shares are as our DFT code divides it among the atoms, and another division would give other shares.", "caution": "Some of these results are doubtful; see the notes after them.", "zero_of_the_shifts": "The blank only adds HfO₂ to HfO₂, which should shift nothing, yet its vacuum step lies 0.26 ± 0.05 V from that of the stack with no layer, for an unknown cause. So the zero of these shifts is unsure by about that much, and those from the blank were mostly more negative than the measured ones.", "threshold_shift_of_all_cells_V": {"mean": -0.504, "standard_error": 0.078, "cells": 124, "mean_from_the_stack_with_no_layer": -0.222}, "r2SCAN": {"vacuum_step_hafnia_less_silica_eV": 0.24, "slab_gap_eV": 3.419, "highest_filled_state_shares": {"Si": 0.0, "O": 0.95, "Hf": 0.05, "Dy": 0.0, "Tl": 0.0}, "lowest_empty_state_shares": {"Si": 0.03, "O": 0.37, "Hf": 0.01, "Dy": 0.07, "Tl": 0.51}, "threshold_shift_V": -1.767, "largest_force_left_eV_per_angstrom": 0.093, "dopants": {"Dy": {"effective_coordination_number": 5.27, "oxygen_bond_angstrom": 2.253, "share_of_its_oxygens_on_Si": 0.42, "share_of_its_oxygens_on_Hf": 0.58}, "Tl": {"effective_coordination_number": 3.0, "oxygen_bond_angstrom": 2.639, "share_of_its_oxygens_on_Si": 0.71, "share_of_its_oxygens_on_Hf": 0.43}}, "Si_O_Si_bridges": 43, "oxygens_on_one_Si": 10, "O_O_bonds": 0}, "structure_from_the_learned_potentials": {"cell_angstrom": [10.5, 10.5, 29.0], "elements": "Si Si O O Si O Si O Si Si O O O O O O Si O O Si O O Si O O O O O Si O O O O Si O O Si Si O O Si O Si Si O O Si Si O O O O O O Si O O O O O O O Si O O Si O Si Si O O Si O O O Hf Hf O Hf Hf O Hf Hf O O O O O O Hf O O O O O O O O O Hf Hf O O O Hf Hf O O O Hf O O O O Hf O Hf O O Hf Hf O Hf Hf Hf Hf O O O O O Hf O Hf O O O O O Hf O O O Hf O Dy Tl O O Dy Dy Dy O O O Dy O O O Dy Tl O", "tags": "101011110001111000100001101100000001100111100011101010011100011000010001112212221112122122111221222121121112122221211122121121211122221121211122111111111111111111", "positions_angstrom": [[0.362, 4.405, 11.622], [3.743, 7.962, 6.089], [0.504, 1.501, 10.812], [6.683, 7.696, 7.984], [0.712, 0.176, 11.711], [1.078, 7.617, 9.483], [7.921, 9.136, 15.22], [2.756, 5.68, 9.181], [7.82, 4.75, 7.142], [2.595, 2.684, 7.419], [5.491, 1.182, 6.256], [3.538, 2.261, 12.326], [6.82, 8.827, 12.15], [8.529, 7.769, 14.554], [6.541, 9.618, 9.729], [7.615, 5.301, 8.661], [2.109, 6.927, 8.399], [10.08, 1.79, 8.255], [6.317, 6.971, 10.37], [6.416, 6.373, 8.869], [4.412, 10.348, 8.218], [3.906, 3.559, 7.738], [4.159, 0.345, 6.681], [6.764, 8.964, 16.334], [7.352, 10.299, 14.198], [9.396, 4.462, 6.979], [4.971, 4.07, 15.279], [4.519, 0.654, 10.568], [6.806, 7.455, 6.372], [1.114, 6.364, 7.267], [6.284, 1.548, 8.752], [2.072, 2.208, 8.855], [2.573, 7.153, 5.237], [4.028, 4.717, 8.859], [5.128, 5.672, 8.206], [10.379, 5.927, 11.942], [10.093, 8.391, 9.587], [6.64, 1.864, 7.187], [7.368, 5.939, 6.117], [4.552, 4.62, 12.804], [3.589, 3.806, 11.803], [10.482, 0.372, 13.137], [6.521, 10.321, 12.775], [9.496, 8.738, 6.444], [3.752, 9.564, 5.789], [1.523, 3.654, 6.745], [3.799, 0.693, 11.991], [0.554, 2.358, 9.458], [4.236, 4.004, 10.309], [0.493, 5.216, 5.049], [9.267, 9.636, 15.965], [6.892, 3.44, 6.91], [2.037, 4.358, 11.92], [9.544, 8.254, 8.006], [1.056, 6.641, 5.675], [8.685, 8.017, 10.345], [0.137, 9.538, 10.642], [0.227, 3.853, 10.047], [3.296, 7.754, 7.654], [2.926, 1.389, 6.528], [8.011, 1.134, 6.789], [1.389, 5.408, 16.491], [5.756, 4.589, 13.971], [10.473, 7.84, 5.492], [5.292, 7.533, 5.757], [9.605, 1.288, 6.761], [10.063, 10.273, 6.379], [5.482, 0.279, 9.355], [0.107, 3.94, 6.041], [7.954, 8.522, 5.902], [10.096, 2.412, 5.653], [7.117, 8.398, 10.624], [3.316, 5.634, 20.019], [5.754, 7.47, 18.266], [1.957, 3.928, 22.134], [8.677, 0.427, 23.516], [7.058, 2.108, 18.666], [4.676, 7.432, 21.94], [3.43, 0.429, 23.525], [6.091, 2.178, 22.415], [0.519, 3.893, 18.406], [1.853, 9.15, 18.459], [1.842, 2.121, 18.611], [9.928, 3.931, 21.929], [0.58, 2.128, 20.264], [9.927, 0.43, 21.933], [4.726, 2.182, 23.892], [5.836, 9.186, 20.218], [4.676, 0.433, 21.937], [0.844, 5.679, 22.415], [9.472, 2.231, 15.434], [2.999, 7.394, 18.238], [8.518, 2.207, 20.093], [9.925, 7.43, 21.93], [1.956, 7.431, 22.135], [9.377, 5.357, 15.542], [9.974, 2.182, 23.89], [7.534, 9.18, 23.939], [7.534, 5.675, 23.944], [7.044, 9.199, 18.43], [6.091, 9.179, 22.417], [9.941, 3.566, 12.653], [2.344, 10.429, 11.974], [2.284, 2.179, 23.951], [9.607, 7.425, 19.81], [9.646, 0.4, 19.773], [3.331, 2.2, 20.014], [2.285, 9.18, 23.95], [0.561, 9.221, 20.158], [3.429, 7.429, 23.527], [7.206, 0.429, 22.124], [4.676, 3.936, 21.94], [1.956, 0.429, 22.137], [3.315, 9.156, 19.998], [0.843, 2.179, 22.419], [2.957, 0.42, 18.238], [10.08, 3.78, 16.509], [5.815, 5.654, 20.248], [9.975, 9.175, 23.89], [8.68, 7.425, 23.516], [9.641, 3.914, 19.877], [7.533, 2.176, 23.938], [4.407, 0.389, 19.8], [4.443, 7.418, 19.796], [0.842, 9.178, 22.418], [1.832, 5.708, 18.611], [7.206, 3.929, 22.125], [1.332, 9.057, 16.454], [5.845, 2.163, 20.308], [6.338, 6.092, 14.146], [7.203, 7.427, 22.132], [3.429, 3.929, 23.526], [9.975, 5.676, 23.887], [8.679, 3.926, 23.514], [0.584, 5.662, 20.285], [0.433, 0.557, 18.176], [4.726, 5.68, 23.901], [8.509, 9.138, 19.967], [2.283, 5.68, 23.946], [4.499, 3.935, 19.808], [5.854, 3.768, 18.29], [8.567, 5.634, 19.907], [4.728, 9.182, 23.896], [6.089, 5.677, 22.423], [8.523, 3.69, 17.916], [10.145, 7.492, 16.314], [4.768, 7.671, 15.585], [7.182, 1.041, 12.013], [3.09, 3.932, 18.145], [8.474, 5.733, 13.602], [2.99, 4.002, 16.002], [8.628, 2.013, 13.35], [4.876, 10.476, 13.008], [1.483, 2.456, 16.415], [7.144, 3.784, 13.57], [7.056, 5.667, 18.346], [8.461, 7.497, 17.984], [5.766, 0.482, 18.307], [8.237, 0.461, 18.26], [0.41, 0.47, 15.794], [1.935, 7.212, 12.128], [0.499, 7.342, 18.352]]}, "structure_after_r2SCAN": {"cell_angstrom": [10.5, 10.5, 29.0], "elements": "Si Si O O Si O Si O Si Si O O O O O O Si O O Si O O Si O O O O O Si O O O O Si O O Si Si O O Si O Si Si O O Si Si O O O O O O Si O O O O O O O Si O O Si O Si Si O O Si O O O Hf Hf O Hf Hf O Hf Hf O O O O O O Hf O O O O O O O O O Hf Hf O O O Hf Hf O O O Hf O O O O Hf O Hf O O Hf Hf O Hf Hf Hf Hf O O O O O Hf O Hf O O O O O Hf O O O Hf O Dy Tl O O Dy Dy Dy O O O Dy O O O Dy Tl O", "tags": "101011110001111000100001101100000001100111100011101010011100011000010001112212221112122122111221222121121112122221211122121121211122221121211122111111111111111111", "positions_angstrom": [[0.423, 4.454, 11.476], [3.743, 7.962, 6.089], [0.504, 1.551, 10.811], [6.683, 7.696, 7.984], [0.76, 0.144, 11.574], [1.084, 7.604, 9.472], [8.09, 8.956, 14.799], [2.755, 5.668, 9.166], [7.82, 4.75, 7.142], [2.595, 2.684, 7.419], [5.491, 1.182, 6.256], [3.487, 2.245, 12.293], [6.675, 8.813, 12.091], [8.698, 7.681, 13.976], [6.555, 9.588, 9.664], [7.615, 5.301, 8.661], [2.109, 6.927, 8.399], [10.08, 1.79, 8.255], [6.336, 6.952, 10.367], [6.416, 6.373, 8.869], [4.412, 10.348, 8.218], [3.906, 3.559, 7.738], [4.159, 0.345, 6.681], [6.922, 8.638, 15.853], [7.518, 10.295, 13.985], [9.396, 4.462, 6.979], [5.314, 3.825, 15.154], [4.542, 0.651, 10.548], [6.806, 7.455, 6.372], [1.114, 6.364, 7.267], [6.284, 1.548, 8.752], [2.072, 2.208, 8.855], [2.573, 7.153, 5.237], [4.028, 4.717, 8.859], [5.128, 5.672, 8.206], [10.464, 5.981, 11.727], [10.1, 8.368, 9.566], [6.64, 1.864, 7.187], [7.368, 5.939, 6.117], [4.502, 4.55, 12.851], [3.597, 3.789, 11.762], [10.509, 0.222, 12.977], [6.52, 10.336, 12.681], [9.496, 8.738, 6.444], [3.752, 9.564, 5.789], [1.523, 3.654, 6.745], [3.815, 0.688, 11.959], [0.557, 2.368, 9.431], [4.287, 4.001, 10.296], [0.493, 5.216, 5.049], [9.42, 9.355, 15.617], [6.892, 3.44, 6.91], [2.067, 4.368, 11.818], [9.544, 8.254, 8.006], [1.056, 6.641, 5.675], [8.696, 8.043, 10.363], [0.159, 9.619, 10.445], [0.252, 3.886, 9.92], [3.296, 7.754, 7.654], [2.926, 1.389, 6.528], [8.011, 1.134, 6.789], [1.599, 4.988, 15.912], [5.913, 4.445, 13.814], [10.473, 7.84, 5.492], [5.292, 7.533, 5.757], [9.605, 1.288, 6.761], [10.063, 10.273, 6.379], [5.505, 0.266, 9.346], [0.107, 3.94, 6.041], [7.954, 8.522, 5.902], [10.096, 2.412, 5.653], [7.114, 8.392, 10.608], [3.535, 5.245, 19.47], [5.964, 7.091, 17.723], [2.193, 3.53, 21.591], [8.913, 0.029, 22.973], [7.284, 1.731, 18.151], [4.912, 7.035, 21.397], [3.666, 0.031, 22.982], [6.327, 1.781, 21.872], [0.755, 3.529, 17.874], [2.081, 8.776, 17.925], [2.074, 1.743, 18.072], [10.164, 3.533, 21.386], [0.812, 1.75, 19.721], [10.163, 0.032, 21.39], [4.962, 1.784, 23.349], [6.059, 8.793, 19.686], [4.912, 0.035, 21.394], [1.08, 5.281, 21.872], [9.627, 1.997, 15.035], [3.223, 7.01, 17.681], [8.747, 1.846, 19.562], [10.161, 7.032, 21.387], [2.192, 7.033, 21.592], [9.481, 5.175, 15.166], [10.21, 1.784, 23.347], [7.77, 8.782, 23.396], [7.77, 5.277, 23.401], [7.27, 8.829, 17.949], [6.327, 8.781, 21.874], [9.974, 3.632, 12.485], [2.381, 10.398, 11.863], [2.52, 1.781, 23.408], [9.838, 7.052, 19.291], [9.873, 0.03, 19.258], [3.558, 1.822, 19.463], [2.521, 8.782, 23.407], [0.796, 8.829, 19.612], [3.665, 7.031, 22.984], [7.442, 0.031, 21.581], [4.912, 3.539, 21.397], [2.192, 0.031, 21.594], [3.539, 8.766, 19.446], [1.08, 1.781, 21.876], [3.184, 0.036, 17.698], [10.295, 3.556, 16.022], [6.04, 5.278, 19.698], [10.212, 8.777, 23.347], [8.916, 7.028, 22.973], [9.868, 3.552, 19.347], [7.769, 1.779, 23.396], [4.628, 0.011, 19.261], [4.667, 7.025, 19.259], [1.079, 8.78, 21.875], [2.067, 5.327, 18.065], [7.442, 3.531, 21.582], [1.517, 8.717, 15.902], [6.067, 1.758, 19.774], [6.486, 5.944, 13.943], [7.439, 7.029, 21.589], [3.665, 3.531, 22.983], [10.211, 5.278, 23.344], [8.915, 3.528, 22.972], [0.821, 5.277, 19.737], [0.66, 0.18, 17.658], [4.962, 5.282, 23.358], [8.742, 8.762, 19.478], [2.519, 5.282, 23.403], [4.731, 3.552, 19.269], [6.104, 3.383, 17.8], [8.792, 5.274, 19.372], [4.964, 8.784, 23.353], [6.325, 5.279, 21.88], [8.758, 3.38, 17.414], [10.272, 7.255, 15.852], [4.833, 7.497, 15.278], [7.162, 0.979, 11.798], [3.323, 3.556, 17.583], [8.572, 5.599, 13.253], [3.194, 3.606, 15.439], [8.709, 1.941, 13.058], [4.894, 10.549, 13.012], [1.721, 2.066, 15.89], [7.217, 3.657, 13.199], [7.282, 5.286, 17.802], [8.668, 7.17, 17.482], [5.986, 0.108, 17.778], [8.459, 0.08, 17.773], [0.576, 0.174, 15.339], [1.991, 7.228, 12.284], [0.719, 6.954, 17.806]]}, "notes_on_the_results": {"known_limit": "Where our DFT code holds a lanthanide's 4f shell in the core, it uses pslibrary's PAW files with an added f projector. That projector was set by agreement with VASP, so a repeat in VASP isn't wholly independent. "}, "run_times": ["melt and quench of 2 cells with the learned potential PET-MAD, 64 runs (162 atoms): 2,609 to 7,715 s each on 4 vCPUs (AMD EPYC, Intel Xeon).", "r²SCAN relaxation in our DFT code, 124 runs (162 atoms): 99 to 851 s each on 16 vCPUs (AMD EPYC, Intel Xeon).", "HSE06 single point in our DFT code, 4 runs (162 atoms): 441 to 795 s each on 16 vCPUs (AMD EPYC, Intel Xeon)."]}